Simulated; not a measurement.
{"formula": "TlPrP2Se6", "space_group": "P2_1/c", "property": "band gap", "method": {"name": "HSE06, without phonons or spin–orbit coupling, but for the values that name the coupling", "program": "our DFT code", "known_error": "In our tests on six semiconductors with 4f electrons in the core, HSE06's gap was narrower than the measured one, mostly an edge of absorption, by 0.35 eV on average and by up to 0.6."}, "notes": ["HSE06's band edges were sought on its k-mesh, at points where the ground state's bands lie at or near their edges, and where its own levels pointed to a narrower gap. So a place that symmetry doesn't fix is usually taken from those bands, and is only rough.", "Real 4f levels can lie within the gap, and absorb light below it.", "Coordinates of k are in the reciprocal axes of the conventional cell.", "The remaining notes are on the crystal's structure and ground state.", "Pr is calculated as trivalent, with its 4f electrons held in the core, so their moment and levels are left out. Its PAW file is pslibrary's, regenerated with an added f projector that was set by agreement with VASP.", "The ground state's values with spin–orbit coupling are our DFT code's without it, plus the changes that VASP finds in r²SCAN, since our DFT code can't add it with our PAW files that hold 4f electrons in the core."], "caution": "The crystal's structure or ground state is in some doubt; see the notes after the results.", "values": {"band_gap_eV": 2.54, "gap_type": "indirect", "valence_top_at": "near k = (0.5, 0.09, 0)", "conduction_bottom_at": "near k = (0.03, 0.15, 0.23)", "least_direct_gap_eV": 2.64, "least_direct_gap_at": "near k = (0, 0.09, 0)", "band_gap_with_spin_orbit_eV": 2.51, "least_direct_gap_with_spin_orbit_eV": 2.62}, "structure": {"cell": {"a": 12.333, "b": 7.716, "c": 11.877, "beta": 109.76}, "sites": [["Tl", "4e", 0.1275, 0.0904, 0.3751], ["Pr", "4e", 0.3488, 0.6033, 0.594], ["P", "4e", 0.2059, 0.6193, 0.2667], ["P", "4e", 0.3216, 0.0976, 0.7545], ["Se", "4e", 0.1045, 0.5173, 0.3687], ["Se", "4e", 0.1249, 0.7124, 0.0834], ["Se", "4e", 0.2094, 0.2097, 0.1381], ["Se", "4e", 0.3268, 0.6835, 0.8669], ["Se", "4e", 0.4078, 0.1941, 0.9373], ["Se", "4e", 0.4479, 0.5259, 0.1851]], "relaxed_in": "r²SCAN+rVV10", "starting_structure": "a calculated one from the Materials Project"}, "ground_state": {"method": "r²SCAN+rVV10", "program": "our DFT code", "energy_above_hull_meV_per_atom": 0, "band_gap_eV": 2.07, "band_gap_with_spin_orbit_eV": 2.04, "magnetic_order_without_4f_moments": "none"}, "notes_on_the_results": {"notes": ["At their nearest, the two edges' k-points lie 0.25 Å⁻¹ apart.", "The gap with spin–orbit coupling is HSE06's, less the 0.03 eV that the coupling takes from the gap in VASP's r²SCAN on this structure. That is only an estimate. The least direct gap with it is estimated in the same way. The coupling can't be added in our DFT code, since our PAW files with 4f electrons in the core are only scalar-relativistic.", "The remaining notes are on the crystal's structure and ground state.", "Learned potentials relaxed some other structures of this formula and put them higher, and DFT didn't calculate them, so one may still be lower."]}, "run_times": {"this_property": ["Our DFT code, HSE06 single point with band energies (40 atoms, 9 k-points, bands at 11 k-points): 15 min on 32 vCPUs (AMD EPYC)."]}}